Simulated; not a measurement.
{"formula": "CuIn2GeO6", "space_group": "P1", "property": "effective masses", "method": {"name": "r²SCAN without spin–orbit coupling or phonons, as the bare bands' conductivity masses, averaged over each edge's carriers at 300 K", "program": "The DFT code and BoltzTraP2 26.3.1"}, "notes": ["A carrier's mass is the harmonic mean over directions.", "The distance to the next band is the least at one k-point, among the states within 0.1 eV of the edge.", "Spin–orbit coupling on its heavy atoms can change the masses markedly.", "The moments are held in their order, which a real crystal may have lost at 300 K. Another order, even of nearly the same energy, can halve or double a heavy mass.", "Values are capped at 50 mₑ. A heavier mass is only rough, and the interpolation's noise can make it far too light.", "The remaining notes are on the crystal's structure and ground state.", "r²SCAN can choose the wrong magnetic order, or give one to a crystal that really has none."], "caution": "Some of these results are doubtful; see the notes after them.", "structure": {"cell": {"a": 5.141, "b": 5.301, "c": 5.405, "alpha": 62.79, "beta": 89.8, "gamma": 61.77}, "sites": [["Cu", "1a", 0, 0, 0], ["In", "1a", 0.2142, 0.5565, 0.646], ["In", "1a", 0.7302, 0.5437, 0.1609], ["Ge", "1a", 0.5074, 0.9778, 0.5232], ["O", "1a", 0.1508, 0.0712, 0.3078], ["O", "1a", 0.297, 0.0714, 0.801], ["O", "1a", 0.423, 0.4077, 0.3387], ["O", "1a", 0.6108, 0.5302, 0.7788], ["O", "1a", 0.7792, 0.8295, 0.3109], ["O", "1a", 0.8831, 0.8172, 0.8079]], "relaxed_in": "r²SCAN", "starting_structure": "a calculated one from the Alexandria database"}, "values": {"electron_mass_mₑ": 17, "electron_masses_by_direction_mₑ": {"at 9° from a": 8.5, "at 9° from c": 21, "normal to the ac plane": "over 50"}, "electron_density_of_states_mass_mₑ": 17, "effective_density_of_conduction_states_at_300_K_per_cm3": 1.8e+21, "distance_to_the_next_conduction_band_of_its_spin_eV": 0.5, "hole_mass_mₑ": 9.9, "hole_masses_by_direction_mₑ": {"at 11° from the normal to the ac plane": 5.7, "at 16° from [1−1−1]": 14, "at 23° from a": 19}, "hole_density_of_states_mass_mₑ": 8.3, "effective_density_of_valence_states_at_300_K_per_cm3": 6e+20, "distance_to_the_next_valence_band_of_its_spin_eV": 0.38}, "ground_state": {"method": "r²SCAN", "program": "dft", "energy_above_hull_meV_per_atom": 78, "magnetic_order": "antiferromagnetic"}, "notes_on_the_results": {"notes": ["Electrons: 8.50 mₑ at 9° from a, 21.0 at 9° from c and 110 normal to the ac plane, with a harmonic mean of 17.2. Their density-of-states mass, with all bands and valleys, is 17.3 mₑ. At the edge's own wavevector, the next band of its spin lies 2.85 eV higher. Among the states within 0.1 eV of the edge, that vertical distance falls to about 0.50 eV.", "HSE06 puts a band edge in another valley, so the masses may differ from these.", "The gap of these bands, 1.15 eV, is well under HSE06's, 3.10, but HSE06 can overstate the gaps of such compounds, so either may be the nearer.", "The magnetic cell is twice as large as the crystal's primitive cell. That folds the bands, so the next band can be the same one, brought from another wavevector.", "The remaining notes are on the crystal's structure and ground state.", "Without a U, the gap in r²SCAN of a compound with moments on an open d shell can be several times too narrow."], "on_the_method": {"known_error": "We have no test on magnets or on bands as narrow as its electrons' and holes', whose masses depend strongly on the functional, and whose real carriers often hop as small polarons."}}, "run_times": {"this_property": ["r²SCAN single point with band energies, 6 runs (20 atoms, 192 k-points, spin-polarised): from 25 s (bands at 1 k-point) to 2.0 min (bands at 320 k-points) on 16 vCPUs (AMD EPYC), summing to 7.0 min.", "BoltzTraP2, band interpolation and Boltzmann transport (20 atoms, 8 bands, 458 irreducible k-points): 8 s on 4 vCPUs (AMD EPYC).", "Together these used 1.9 vCPU-hours."]}}